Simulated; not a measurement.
{"formula": "KTlH2Cl4", "space_group": "I422", "property": "relaxed structure and formation energy", "method": {"name": "r²SCAN", "program": "our DFT code", "known_error": "On oxides and halides in our tests, it missed measured formation enthalpies by 0.07 eV per atom and volumes by 1% on average. Its competing phases and elements may have used any of our builds. Put on one zero, their energies agreed within 0.13 meV per atom in nine of ten, but about one magnetic run in fifty ended in another state."}, "notes": ["A learned potential took the relaxation's first steps, and DFT finished it. No distortion of lower symmetry was looked for, except any that an order of spins or orbitals brings, so the crystal may be unstable against one.", "The values with spin–orbit coupling rest on a further run, with no atom moved. All the others leave it out. In our tests on six compounds, our DFT code and VASP differed by 0.01 eV per atom on average in the coupling's effect on the formation energy.", "The hull is built from a list of measured and predicted phases of these elements, in the same method. Most of those were relaxed by a learned potential and then loosely by DFT, which in a few left the potential's cell as it was.", "Without spin–orbit coupling, which lowers free atoms of Tl, Pb, Bi and Po, the cohesive energy is too high.", "The formation energy leaves out zero-point energy, which matters with so much hydrogen.", "The formation energy is relative to bcc K, hcp Tl, H₂ molecules and Cl₂ molecules.", "Our list of phases has no other structure of this formula, so none was compared.", "Without spin–orbit coupling, the gap in r²SCAN of a halide of Tl or Pb is typically about 10% too narrow.", "With spin–orbit coupling a gap in r²SCAN is usually too narrow, so it needn't be nearer the real one than the gap without."], "structure": {"cell": {"a": 6.995, "c": 7.899}, "sites": [["K", "2a", 0, 0, 0], ["Tl", "2b", 0, 0, 0.5], ["H", "4d", 0, 0.5, 0.25], ["Cl", "8j", 0.3427, 0.8427, 0.25]], "relaxed_in": "r²SCAN", "before_relaxation": {"source": "a guess, made by putting other elements into another crystal's structure, and relaxing or resizing it with learned potentials", "space_group": "I422", "cell": {"a": 6.958, "c": 8.003}, "sites": [["K", "2a", 0, 0, 0], ["Tl", "2b", 0, 0, 0.5], ["H", "4d", 0, 0.5, 0.25], ["Cl", "8j", 0.3419, 0.8419, 0.25]]}}, "values": {"formation_energy_eV_per_atom": -1.168, "energy_above_hull_meV_per_atom": 1, "cohesive_energy_eV_per_atom": 2.77, "band_gap_eV": 4.56, "gap_is_direct": false, "least_direct_gap_eV": 4.66, "density_g_per_cm3": 3.33, "volume_Å3_per_atom": 24.15, "magnetic_order": "none", "formation_energy_with_spin_orbit_eV_per_atom": -1.145, "band_gap_with_spin_orbit_eV": 3.94, "least_direct_gap_with_spin_orbit_eV": 4.06, "dimensions_of_bonding": 3, "is_polar": false, "nearest_neighbours_Å": {"H–Cl": 1.56, "K–Cl": 3.29, "Tl–Cl": 3.29}, "neighbours": {"K": "8 Cl at 3.29 Å [KCl₈ square antiprism]", "Tl": "8 Cl at 3.29 Å [TlCl₈ square antiprism]", "H": "2 Cl at 1.56 Å (180° apart)", "Cl": "1 H at 1.56 Å, 2 K at 3.29 Å and 2 Tl at 3.29 Å"}, "shortest_distances_of_other_pairs_Å": {"K–Tl": 3.95}, "lowest_mixture_of_other_formulas": [{"formula": "KHCl2", "space_group": "I4/mcm", "share_of_atoms": 0.5, "formation_energy_eV_per_atom": -1.44, "structure_is_by_analogy": true}, {"formula": "TlHCl2", "space_group": "I4/mcm", "share_of_atoms": 0.5, "formation_energy_eV_per_atom": -0.897, "structure_is_by_analogy": true}], "energy_above_that_mixture_meV_per_atom": 1}, "notes_on_the_results": {"notes": ["Through its 8 Cl, Tl shares corners with 8 Tl. That count leaves out K.", "The relaxed crystal is itself among the listed phases, one built by analogy with a form of RbKH₂Cl₄.", "No moments survive from a start with parallel spins.", "The band gap is indirect, from the zone-boundary point k = (0, 0, 1) to the zone-boundary point k = (0.5, 0.5, 0). The least direct gap lies at the zone-boundary point k = (0, 0, 1). Here k is in the reciprocal axes of the conventional cell."]}, "run_times": {"relaxation_and_ground_state": ["The learned potential PET-MAD, first guess at the structure, which DFT may not use (8 atoms): 13 s on 4 vCPUs (AMD EPYC).", "Our DFT code, r²SCAN single point, 2 runs (8 atoms): 6 s (32 k-points) and 8 s (75 k-points, spin-polarised) on 4 vCPUs (AMD EPYC).", "Our DFT code, r²SCAN relaxation, 2 runs (8 atoms): 10 s (75 k-points, 5 steps) and 10 s (192 k-points, 2 steps) on 4 vCPUs (AMD EPYC).", "Our DFT code, r²SCAN single point with band energies, 3 runs (8 atoms, 75 k-points): from 7 s (bands at 15 k-points) to 10 s (bands at 59 k-points) on 4 vCPUs (AMD EPYC), summing to 25 s.", "Our DFT code, r²SCAN+SOC single point with band energies (8 atoms, 32 k-points, bands at 9 k-points): 12 s on 4 vCPUs (AMD EPYC).", "Our DFT code, r²SCAN+SOC single point with band energies (8 atoms, 32 k-points, with a search for the band edges over many further k-points): 6 s on 16 vCPUs (AMD EPYC).", "Together these used 7.2 vCPU-minutes."]}}